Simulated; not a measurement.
{"formula": "Ca3Ni2Ge8", "space_group": "Cmmm", "property": "Bader charges", "method": {"name": "r²SCAN, with Bader's analysis of the density", "program": "our DFT code", "known_error": "In our tests on over 100 crystals, our DFT code's and VASP's mean charges of an element differed by 0.01 e in the median, and by about 0.3 e at most, in perchlorates, where our DFT code's match a calculation with all the electrons."}, "notes": ["Sites are numbered by element in the order of the structure's list, and are given only where an element's atoms differ by 0.05 e or more.", "A Bader charge is not an oxidation state: in a salt it's usually smaller, and in an alloy it also counts how the atoms share the space.", "Our own script averages the atoms' charges, and gives any maximum of the density on a bond between two like atoms of a non-metal or metalloid to those atoms.", "Electrons between the atoms, as in an electride, count as an atom's unless the density has a maximum there."], "structure": {"cell": {"a": 4.191, "b": 27.3, "c": 4.403}, "sites": [["Ca", "2a", 0, 0, 0], ["Ca", "4j", 0, 0.3108, 0.5], ["Ni", "4i", 0, 0.1368, 0], ["Ge", "4i", 0, 0.2227, 0], ["Ge", "4i", 0, 0.402, 0], ["Ge", "4j", 0, 0.1021, 0.5], ["Ge", "4j", 0, 0.4554, 0.5]], "relaxed_in": "r²SCAN", "starting_structure": "a calculated one, made by putting other elements into a structure from the Materials Project or the Crystallography Open Database and relaxing it with the learned potential PET-OMat"}, "values": {"mean_charges_e": {"Ca": 1.41, "Ni": -0.45, "Ge": -0.42}, "charges_of_unlike_sites_e": {"Ge1": -0.81, "Ge2": -0.16, "Ge3": -0.16, "Ge4": -0.54}, "mean_basin_volumes_Å3": {"Ca": 14.3, "Ni": 15.7, "Ge": 22.2}}, "ground_state": {"method": "r²SCAN", "program": "our DFT code", "energy_above_hull_meV_per_atom": 76, "magnetic_order": "none"}, "run_times": {"this_property": ["Our DFT code, r²SCAN single point with Bader charges (13 atoms, 495 k-points): 22 s on 16 vCPUs (AMD EPYC)."]}}